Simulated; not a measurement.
{"formula": "C12H17N3O2S", "space_group": "Pc", "property": "orbital make-up of the electronic states", "method": {"name": "r²SCAN+rVV10, with Löwdin's projections of the states", "program": "our DFT code", "known_error": "In our tests on 61 crystals, our DFT code and VASP agreed within 0.05 eV on a centre and 1 point on a share nine times in ten, but another choice of orbitals often changes a share by 10 to 60% of itself, and typically moves a centre by 0.1 eV, or by 0.3 for an early metal's d and 0.7 for a metal's p."}, "notes": ["Our DFT code projects the states on free atoms' orbitals, made orthogonal by Löwdin's method, and our own script averages over energy, so counts and shares are approximate.", "A shell's centre is the mean energy of the middle 80% of its filled states, over all its element's atoms, and its marks are the means around their 10% and 90% points. Its count includes its share of the bonds, so a formally empty shell has one too.", "Energies are from the valence-band top, and states are counted down to −12 eV. A shell may have gaps between its marks, so its centre is a mean and needn't be a level. Weight in a distant band can pull a mark far out, and the centre too.", "The shares of the highest filled and the lowest empty state are means over any states that are degenerate with them. Those within 0.3 eV can differ, since a flatter band nearby can outweigh that state.", "The rest of the states lies in shells that aren't named, such as most elements' outer s, or in no orbital, as between the atoms.", "The remaining notes are on the crystal's structure and ground state.", "In a crystal of molecules, the gap in r²SCAN+rVV10 was typically 35 to 45% narrower than by G₀W₀ in our tests."], "caution": "Some of these results are doubtful; see the notes after them.", "values": {"filled_shells": {"C 2p": {"electrons_per_atom": 2.8, "centre_eV": -5.09, "lower_mark_eV": -9.0, "upper_mark_eV": -1.3}, "H 1s": {"electrons_per_atom": 0.6, "centre_eV": -5.62, "lower_mark_eV": -10.1, "upper_mark_eV": -2.9}, "O 2p": {"electrons_per_atom": 4.4, "centre_eV": -4.69, "lower_mark_eV": -8.8, "upper_mark_eV": -1.1}, "N 2p": {"electrons_per_atom": 3.5, "centre_eV": -5.47, "lower_mark_eV": -10.2, "upper_mark_eV": -0.6}, "S 3p": {"electrons_per_atom": 4.4, "centre_eV": -1.24, "lower_mark_eV": -4.7, "upper_mark_eV": -0.2}}, "shares_within_0.3_eV_of_the_valence_band_top_percent": {"C 2p": 43, "S 3p": 28, "O 2p": 13, "N 2p": 13, "H 1s": 2, "the rest": 1}, "shares_within_0.3_eV_of_the_conduction_band_bottom_percent": {"C 2p": 56, "N 2p": 23, "S 3p": 8, "H 1s": 6, "the rest": 7}, "shares_of_the_highest_filled_state_percent": {"C 2p": 53, "S 3p": 19, "O 2p": 16, "N 2p": 9, "H 1s": 2, "the rest": 1}, "shares_of_the_lowest_empty_state_percent": {"C 2p": 57, "N 2p": 23, "S 3p": 6, "H 1s": 6, "the rest": 7}}, "structure": {"cell": {"a": 8.549, "b": 7.968, "c": 9.889, "beta": 103.14}, "sites": [["C", "2a", 0, -0.0022, 0], ["C", "2a", 0.0438, 0.3131, 0.4863], ["C", "2a", 0.0483, 0.1631, 0.9849], ["C", "2a", 0.0884, 0.1365, 0.4651], ["C", "2a", 0.1268, 0.3977, 0.6169], ["C", "2a", 0.1848, 0.192, 0.9352], ["C", "2a", 0.2221, 0.1033, 0.409], ["C", "2a", 0.2716, 0.0609, 0.8949], ["C", "2a", 0.4152, 0.2147, 0.2941], ["C", "2a", 0.5853, 0.1827, 0.6768], ["C", "2a", 0.6244, 0.3395, 0.6046], ["C", "2a", 0.7509, 0.3891, 0.1822], ["H", "2a", 0.0949, 0.5299, 0.618], ["H", "2a", 0.0936, 0.3348, 0.7045], ["H", "2a", 0.2571, 0.385, 0.632], ["H", "2a", 0.2255, 0.32, 0.9278], ["H", "2a", 0.3765, 0.0865, 0.8549], ["H", "2a", 0.3645, 0.1471, 0.1981], ["H", "2a", 0.4531, 0.3393, 0.2699], ["H", "2a", 0.5188, 0.1461, 0.3543], ["H", "2a", 0.5153, 0.4064, 0.5541], ["H", "2a", 0.5197, 0.093, 0.6015], ["H", "2a", 0.5119, 0.2145, 0.75], ["H", "2a", 0.6891, 0.308, 0.5245], ["H", "2a", 0.6948, 0.1211, 0.7338], ["H", "2a", 0.783, 0.4031, 0.7981], ["H", "2a", 0.8034, 0.0635, 0.0504], ["H", "2a", 0.8847, 0.1864, 0.2702], ["H", "2a", 0.9778, 0.2657, 0.0113], ["O", "2a", 0.296, 0.241, 0.3724], ["O", "2a", 0.8685, 0.0397, 0.5487], ["N", "2a", 0.7236, 0.4506, 0.7053], ["N", "2a", 0.86, 0.3094, 0.2828], ["N", "2a", 0.9367, 0.3945, 0.3988], ["S", "2a", 0.6564, 0.2828, 0.0384]], "relaxed_in": "r²SCAN+rVV10", "starting_structure": "a measured one from the Crystallography Open Database"}, "ground_state": {"method": "r²SCAN+rVV10", "program": "our DFT code", "energy_above_hull_meV_per_atom": 205, "magnetic_order": "none"}, "notes_on_the_results": {"notes": ["What a shell has below the lowest energy that is counted, as in the 2s bands of N, O and F, is left out, so its count can be short. That limit may run through a band here, so the marks and centres of H 1s and N 2p may depend on it.", "The remaining notes are on the crystal's structure and ground state.", "Its volume ends 6% smaller than in the measured structure from which it began. The calculation leaves out thermal and zero-point expansion."]}, "run_times": {"this_property": ["Our DFT code, r²SCAN+rVV10 single point with density of states (70 atoms, 36 k-points, 294-point k-mesh for the density of states): 3.3 min on 16 vCPUs (AMD EPYC)."]}}